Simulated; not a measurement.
{"formula": "MgGa2Te2Se2", "space_group": "C2", "property": "relaxed structure and formation energy", "method": {"name": "r²SCAN+rVV10", "program": "dft", "known_error": "On compounds with a large volume per atom in our tests, it missed measured formation enthalpies by 0.06 eV per atom and volumes by 1.7% on average. Its competing phases and elements may have used one too. Put on one zero, their energies agreed within 0.13 meV per atom in nine of ten, but about one magnetic run in fifty ended in another state."}, "notes": ["A learned potential took the relaxation's first steps, and DFT finished it. No distortion of lower symmetry was looked for, except any that an order of spins or orbitals brings, so the crystal may be unstable against one.", "The values with spin–orbit coupling rest on a further run, with no atom moved. All the others leave it out.", "The hull is built from a list of measured and predicted phases of these elements, in the same method. Most of those were relaxed by a learned potential and then loosely by DFT, which in a few left the potential's cell as it was.", "A label such as Ga1 counts that element's sites, in the structure's order.", "Our list of phases has no other structure of this formula, so none was compared.", "The gap in r²SCAN+rVV10 is typically 20 to 30% too narrow, by our tests.", "With spin–orbit coupling a gap in r²SCAN+rVV10 is usually too narrow, so it needn't be nearer the real one than the gap without."], "structure": {"cell": {"a": 8.324, "b": 11.135, "c": 5.902, "beta": 133.15}, "sites": [["Mg", "2a", 0, 0, 0], ["Ga", "2a", 0, 0.5105, 0], ["Ga", "2b", 0, 0.2707, 0.5], ["Te", "4c", 0.2234, 0.6514, 0.4845], ["Se", "4c", 0.2292, 0.379, 0.991]], "relaxed_in": "r²SCAN+rVV10", "before_relaxation": {"source": "a calculated one, made by putting other elements into a structure from the Materials Project or the Crystallography Open Database and relaxing it with the learned potential PET-OMat", "space_group": "C2", "cell": {"a": 8.411, "b": 11.326, "c": 6.013, "beta": 133.17}, "sites": [["Mg", "2a", 0, 0, 0], ["Ga", "2a", 0, 0.5092, 0], ["Ga", "2b", 0, 0.2699, 0.5], ["Te", "4c", 0.2226, 0.6494, 0.4838], ["Se", "4c", 0.2303, 0.3772, 0.9907]]}}, "values": {"formation_energy_eV_per_atom": -0.736, "energy_above_hull_meV_per_atom": 36, "cohesive_energy_eV_per_atom": 3.35, "band_gap_eV": 2.01, "gap_is_direct": true, "least_direct_gap_eV": 2.01, "density_g_per_cm3": 4.8, "volume_Å3_per_atom": 28.51, "magnetic_order": "none", "formation_energy_with_spin_orbit_eV_per_atom": -0.731, "band_gap_with_spin_orbit_eV": 1.86, "least_direct_gap_with_spin_orbit_eV": 1.86, "dimensions_of_bonding": 3, "is_polar": true, "nearest_neighbours_Å": {"Ga–Se": 2.43, "Mg–Se": 2.59, "Ga–Te": 2.61}, "neighbours": {"Mg": "2 Se at 2.59 Å and 2 Te at 2.80 Å [MgSe₂Te₂ tetrahedron, angles 103 to 117°]", "Ga1": "2 Se at 2.43 Å and 2 Te at 2.61 Å [GaSe₂Te₂ tetrahedron, angles 106 to 114°]", "Ga2": "2 Se at 2.44 Å and 2 Te at 2.61 Å [GaSe₂Te₂ tetrahedron, angles 104 to 121°]", "Te": "2 Ga at 2.61 Å and 1 Mg at 2.80 Å", "Se": "2 Ga at 2.43 and 2.44 Å and 1 Mg at 2.59 Å"}, "shortest_distances_of_other_pairs_Å": {"Mg–Ga": 3.97, "Ga–Ga": 3.98}, "lowest_mixture_of_other_formulas": [{"formula": "Ga2Te3", "space_group": "Cc", "share_of_atoms": 0.357, "formation_energy_eV_per_atom": -0.382, "structure_is_from": "the Materials Project"}, {"formula": "Ga2TeSe2", "space_group": "I4_1md", "share_of_atoms": 0.357, "formation_energy_eV_per_atom": -0.6, "structure_is_from": "the Materials Project"}, {"formula": "MgSe", "space_group": "Fm-3m", "share_of_atoms": 0.286, "formation_energy_eV_per_atom": -1.473, "structure_is_from": "the Materials Project"}], "energy_above_that_mixture_meV_per_atom": 36}, "notes_on_the_results": {"notes": ["Through its 2 Te and 2 Se, Mg shares corners with 8 Ga. Through its 2 Te and 2 Se, each Ga shares corners with 4 Mg and 4 Ga (Ga–Se/Te–Ga 107 to 110°).", "The formation energy is relative to hcp Mg, α-Ga, trigonal Te and trigonal Se.", "No moments survive from a start with parallel spins.", "The band gap is direct, at Γ."]}, "run_times": {"relaxation_and_ground_state": ["The learned potential PET-MAD, first guess at the structure, which DFT may not use (7 atoms): 11 s on 4 vCPUs (Intel Xeon).", "r²SCAN+rVV10 single point, 3 runs (7 atoms): from 10 s (36 k-points) to 23 s (200 k-points) on 4 vCPUs (AMD EPYC), summing to 51 s.", "r²SCAN+rVV10 relaxation (7 atoms, 48 k-points, 6 steps): 25 s on 4 vCPUs (AMD EPYC).", "r²SCAN+rVV10 single point with band energies (7 atoms, 48 k-points, bands at 109 k-points): 12 s on 16 vCPUs (AMD EPYC).", "r²SCAN+rVV10 single point with band energies (7 atoms, 48 k-points, bands at 34 k-points): 14 s on 4 vCPUs (AMD EPYC).", "r²SCAN+rVV10+SOC single point with band energies, 2 runs (7 atoms, 36 k-points): 12 s (bands at 9 k-points) and 14 s (with a search for the band edges over many further k-points) on 16 vCPUs (AMD EPYC).", "Together these used 17 vCPU-minutes."]}}